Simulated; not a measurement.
{"formula": "C12H8Br2N2O2", "space_group": "P2_1/c", "property": "refractive index and optical absorption", "method": {"name": "r²SCAN+rVV10 by independent particles, moved to HSE06's gap, without excitons, local fields, phonons or spin–orbit coupling", "program": "dft", "known_error": "In our tests on three crystals of molecules or rare-gas atoms the refractive index was 6 to 9% too high, partly because their relaxed cells are denser than the measured ones."}, "notes": ["Local fields, which are strong in a molecule or a molecular ion, would lower the index most along its bonds, and can halve the birefringence, though they hardly changed a carbonate's.", "The onsets rest on HSE06's gap, which is too narrow in such crystals, and leave out excitons, which lower a real edge and so take back much of that error, or reverse it. In our two tests, that gap lay 0.3 and 0.4 eV above the measured edge of absorption.", "Coordinates of k are in the reciprocal axes of the conventional cell.", "The remaining notes are on the crystal's structure and ground state.", "In a crystal of molecules, the gap in r²SCAN+rVV10 was typically 35 to 45% narrower than by G₀W₀ in our tests."], "caution": "The crystal's structure or ground state is in some doubt; see the notes after the results.", "values": {"refractive_index_at_long_wavelengths": 1.9, "electronic_permittivity": 3.62, "refractive_index_at_589_nm": 2.0, "refractive_index_at_589_nm_by_polarisation": {"along b": 1.75, "perpendicular to the ab plane": 2.03, "along a": 2.2}, "birefringence_at_long_wavelengths": 0.397, "birefringence_at_589_nm": 0.456, "abbe_number": 8.8, "onset_of_direct_absorption_at_1_per_μm_eV": 3.01, "onset_above_band_gap_eV": 0.01, "onset_of_direct_absorption_at_10_per_μm_eV": 3.01, "direct_absorption_at_589_nm_per_μm": 0, "efficiency_of_an_ideal_solar_cell_0.5_μm_thick_by_direct_absorption_percent": 4.0}, "structure": {"cell": {"a": 12.947, "b": 3.746, "c": 12.484, "beta": 103.96}, "sites": [["C", "4e", 0.1298, 0.1037, 0.3668], ["C", "4e", 0.1348, 0.0099, 0.4753], ["C", "4e", 0.2192, 0.0515, 0.3259], ["C", "4e", 0.2264, 0.6278, 0.0445], ["C", "4e", 0.3094, 0.6008, 0.8937], ["C", "4e", 0.315, 0.6891, 1.0029], ["H", "4e", 0.0585, 0.2194, 0.315], ["H", "4e", 0.2168, 0.1288, 0.2419], ["H", "4e", 0.2274, 0.6913, 0.1293], ["H", "4e", 0.3864, 0.6945, 0.5544], ["O", "4e", 0.0583, 0.2351, 0.1093], ["N", "4e", 0.0459, 0.075, 0.5233], ["Br", "4e", 0.4274, 0.7026, 0.8332]], "relaxed_in": "r²SCAN+rVV10", "starting_structure": "a measured one from the Crystallography Open Database"}, "ground_state": {"method": "r²SCAN+rVV10", "program": "dft", "energy_above_hull_meV_per_atom": 491, "magnetic_order": "none"}, "notes_on_the_results": {"notes": ["Every transition is moved up by 0.83 eV, which makes the least direct gap 3.01 eV, as in HSE06. That is also its band gap, to within 0.02 eV.", "The transition across r²SCAN+rVV10's least direct gap, at the zone-boundary point k = (0.5, 0.5, −0.5), is weak: its Kane energy 2|p|²/m is 0.54 eV, as a mean over polarisations. Several states lie at each end, and the Kane energy is summed over those at one end. The first transition at that point whose mean Kane energy is 1 eV or more lies 1.56 eV higher. But absorption is strong just above that gap, so the transition across the least direct gap doesn't describe the edge.", "Some polarisation reaches 1 per μm at 3.01 eV, and each has done so by 3.90 eV. But they don't all reach it at once until 4.22 eV.", "Up to 10 eV, the mean ε₂, smoothed by 0.1 eV, has 6 peaks, of which the lowest in energy and the most prominent are 2.4 at 3.5 eV, 3.6 at 5.2 eV, 5.8 at 6.2 eV and 1.8 at 7.6 eV.", "Sunlight (AM1.5G) offers 1.9 mA/cm² above the band gap of 3.00 eV, of which a film 500 nm thick on a mirror, with no reflection at its front, absorbs 1.6. With only the radiative loss of a perfect absorber with that gap, a film's efficiency would be 4.0%.", "The remaining notes are on the crystal's structure and ground state.", "Another structure of this formula, a measured one (COD 2208827) in space group P2_1/c too, made of separate C₆H₄ONBr molecules, lies 124 meV per atom below the crystal."]}, "run_times": {"this_property": ["HSE06 single point with band energies (52 atoms, 18 k-points, bands at 6 k-points): 55 s on 32 vCPUs (Intel Xeon).", "r²SCAN+rVV10 single point with independent-particle optics (52 atoms, 36 k-points, 228 bands, k·p interpolation between the k-points): 55 s on 16 vCPUs (Intel Xeon).", "r²SCAN+rVV10 single point with independent-particle optics (52 atoms, 36 k-points, 1 k-point for the optics, 70 empty bands): 24 s on 16 vCPUs (Intel Xeon).", "Together these used 50 vCPU-minutes."]}}